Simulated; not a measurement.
{"formula": "Pt2SnSb", "space_group": "P-6m2", "property": "Mössbauer parameters", "of": {"nucleus": "121Sb"}, "method": {"name": "r²SCAN", "program": "dft", "known_error": "In our tests its isomer shifts missed 16 measured ones by 0.5 mm/s on average, and its quadrupole couplings missed 83 measured ones of various elements, three of them Sb's, by 10% in the median."}, "notes": ["The parameters are for atoms at rest. Velocities are for the γ ray of 37.13 keV. The coupling is eQVzz, for the ground level's tabulated quadrupole moment Q of −543 mb (Stone, IAEA, INDC(NDS)-0833, 2021).", "The isomer shift is against InSb, from the density at the nucleus by a straight line that is fitted to the measured shifts of 16 sites. In our tests that line put InSb itself at +0.47 mm/s, and not at zero. How well it ranks similar crystals hasn't been tested.", "Spin–orbit coupling is left out, which can move the gradients at and beside Pt, Sn and Sb. In our tests it moved some heavy elements' by next to nothing, and Bi's in Bi₂Se₃ by over half."], "values": {"sites": {"Sb": {"isomer_shift_mm_per_s": -0.29, "quadrupole_coupling_mm_per_s": -1.25, "Vzz_1e21_V_per_m2": 2.86, "asymmetry": 0, "Vzz_axis": "along c"}}}, "structure": {"cell": {"a": 4.158, "c": 5.487}, "sites": [["Pt", "2g", 0, 0, 0.25], ["Sn", "1c", "1/3", "2/3", 0], ["Sb", "1f", "2/3", "1/3", 0.5]], "relaxed_in": "r²SCAN", "starting_structure": "a calculated one, made by putting other elements into a structure from the Materials Project or the Crystallography Open Database and relaxing it with the learned potential PET-OMat"}, "ground_state": {"method": "r²SCAN", "program": "dft", "energy_above_hull_meV_per_atom": 0, "magnetic_order": "none"}, "notes_on_the_results": {"notes": ["By Löwdin's projections, Sb's valence shell holds 1.71 s and 3.25 p electrons, of which the p orbital along the axis of Vzz holds 1.06 electrons, and the two across it 1.10 each on average. These counts move charge from anions to cations, so they compare only between sites with like neighbours, and to about 0.03 electron. In our tests an imbalance of under 0.2 electron followed the gradient poorly. In a few test crystals an s electron was worth about −19 mm/s of shift, and a p electron +1."]}, "run_times": {"this_property": ["r²SCAN single point with electric field gradients (4 atoms, 15,309 k-points): 22 s on 16 vCPUs (AMD EPYC).", "r²SCAN single point with electric field gradients (4 atoms, 6,000 k-points): 31 s on 4 vCPUs (AMD EPYC).", "r²SCAN single point (4 atoms, 3,072 k-points): 22 s on 4 vCPUs (AMD EPYC).", "Together these used 9.4 vCPU-minutes."]}}